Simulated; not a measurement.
{"formula": "Rb3ScCr2Se6", "space_group": "C2/m", "property": "magnetic ordering temperature, exchange couplings and magnons", "method": {"name": "r²SCAN+rVV10 fit to collinear orders' energies, with a classical Monte Carlo", "program": "The DFT code and UppASD 6.0.2", "known_error": "On insulators in our tests, it came within a quarter of the measured ordering temperature for 8 of 17, and was mostly too high."}, "notes": ["These values belong to the calculated collinear order, which may well not be the real one, and another order would have others.", "The couplings are from the energies of collinear orders, with the relaxed crystal held. 14 runs were made, in cells of up to 24 atoms. The k-meshes have 16 to 30 points.", "The Curie–Weiss temperature is much rougher than an ordering temperature, and can have the wrong sign where couplings compete.", "A coupling's neighbours are the number of such pairs that an atom of its first site has, on average.", "With the same couplings, quantum spins S would have mean-field and Curie–Weiss temperatures (S + 1)/S times as large as these classical ones.", "For Cr, Mn, Fe and Ni, r²SCAN's couplings are about 1.2 to 2.2 times too strong (judging by Alaei et al., arXiv:2504.15764). Classical spins order too low, which partly hides that in the temperature.", "The remaining notes are on the crystal's structure and ground state.", "Without a U, the gap in r²SCAN+rVV10 of a compound with moments on an open d shell can be several times too narrow.", "r²SCAN+rVV10 can choose the wrong magnetic order, or give one to a crystal that really has none."], "caution": "Some of these results are doubtful; see the notes after them.", "values": {"curie_temperature_K": 43, "mean_field_temperature_K": 144, "curie_weiss_temperature_K": 144, "model_keeps_the_order": true, "magnon_bandwidth_meV": 46, "mean_spins_with_what_they_induce_μB": {"Cr": 3.0}, "chief_couplings": [{"pair": "Cr–Cr", "distance_Å": 3.88, "neighbours": 1, "J_meV": 13.0}, {"pair": "Cr–Cr", "distance_Å": 3.88, "neighbours": 2, "J_meV": 12.4}, {"pair": "Cr–Cr", "distance_Å": 6.72, "neighbours": 2, "J_meV": 0.6}, {"pair": "Cr–Cr", "distance_Å": 6.72, "neighbours": 4, "J_meV": 0.43}, {"pair": "Cr–Cr", "distance_Å": 7.76, "neighbours": 1, "J_meV": -3.5}]}, "structure": {"cell": {"a": 6.723, "b": 11.642, "c": 8.075, "beta": 106.15}, "sites": [["Rb", "2a", 0, 0, 0], ["Rb", "4g", 0, 0.3379, 0], ["Sc", "2d", 0, 0.5, 0.5], ["Cr", "4h", 0, 0.1669, 0.5], ["Se", "4i", 0.2124, 0, 0.6778], ["Se", "8j", 0.2335, 0.3265, 0.6796]], "relaxed_in": "r²SCAN+rVV10", "starting_structure": "a calculated one from the Alexandria database"}, "ground_state": {"method": "r²SCAN+rVV10", "program": "dft", "energy_above_hull_meV_per_atom": 19, "magnetic_order": "ferromagnetic", "kind_of_order_is_decided_in_this_method": false}, "notes_on_the_results": {"notes": ["They are fitted to E = −Σ J e·e over pairs of unit vectors, so a positive J favours parallel spins. There are 6 couplings, out to 8.1 Å, which take in those of longer bonds. Of the couplings, 1 is too small to tell from none, and taken as none. The fit has no separate term for one bond within that reach, at 7.77 Å, so its coupling is either missing or taken in by others. The fit misses the energies by 0.13 meV per spin, where those energies span 35 meV per spin.", "All of one atom's couplings add up to: Cr +37.2 meV.", "In the model this order is stable against every small turn, so no spiral, canting or other order lies lower.", "In one direction its order has next to no stiffness, since its layers or chains are hardly coupled or since couplings cancel, and a lone layer or chain of such spins never quite orders. So the Monte Carlo's figure is only an estimate: the temperature at which the order spreads across the finite sample that was simulated, or across one of its layers. Whether and where the real crystal orders would depend on its anisotropy and on quantum fluctuations, which are left out.", "The magnons are from linear spin-wave theory without anisotropy, and some spins twist almost freely, at least in one direction, so no stiffness is given for the long waves.", "The remaining notes are on the crystal's structure and ground state.", "The magnetic order is undecided, since the lowest states are too close to rank with confidence.", "The gap depends on the order: in r²SCAN+rVV10 and on the same k-points, another state, with opposed spins and no net moment, has a gap that is 0.08 eV wider."]}, "run_times": {"this_property": ["r²SCAN+rVV10 single point, 2 runs (12 atoms, 30 k-points, spin-polarised): 27 to 39 s each on 4 vCPUs (Intel Xeon).", "r²SCAN+rVV10 single point, 12 runs (24 atoms, spin-polarised): from 11 s (18 k-points) to 36 s (16 k-points) on 16 vCPUs (Intel Xeon), summing to 4.6 min.", "UppASD, classical Heisenberg Monte Carlo temperature scan with the model's ground state and spin waves (2 spins and 10 couplings per cell, supercells of some thousands of spins): 28 s on 16 vCPUs (AMD EPYC).", "Together these used 85 vCPU-minutes."]}}